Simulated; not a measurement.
{"property": "binding of a point defect to a dislocation", "host": "Ge", "host_structure": "diamond-cubic", "dislocation": "Lomer edge dislocation", "burgers_vector": "1/2⟨110⟩, 4.02 Å long", "line": "⟨110⟩", "glide_plane": "{001}", "form": "5/7 ring (rings as seen along the line)", "defect": "Bi in place of Ge", "series": ["Substitutes for Ge, and its vacancy, at the Lomer edge dislocation in Ge, by defect", "Bi in place of Ge at the dislocations of Ge, by dislocation", "Substitutional Bi at the Lomer edge dislocation in diamond-cubic elements, by host"], "definition": "The defect's energy in the perfect crystal less that at its best place found at the core, each over the same cell without it, so that a positive value means attraction. The defect is defined by the atoms added and removed, and may take any shape. The main value has the Fermi level 12% of the way up each method's own gap, which is about as near to the middle as the clean cores stay neutral in HSE06, and on each side the charge that HSE06 makes stable there, among those found. The cores' own bands keep their filling.", "cell": "A periodic cell of 560 atoms, 16.1 Å long along the line, has two straight dislocations of opposite sign. Each lies 20 Å from the nearest other, and the cell was strained to cancel its mean stress, except along the line. One dislocation takes the defect.", "method": "Plane-wave PAW DFT in our DFT code, at 0 K, with no vibrations or spin–orbit coupling. Every run has a cutoff of 330 eV (the middle of its fade, and below the program's default for many elements), with our DFT code's larger frozen core for Ge, and Gaussian smearing of 0.01 eV. r²SCAN relaxed the structures, at its own lattice. The values in HSE06 and a dielectric-dependent r²SCAN hybrid (5.6% exact exchange, which is 1/ε∞ in r²SCAN) are single points on those. Each supercell's energy follows our DFT code's search for lower electronic states, magnetic ones included. The reference is a perfect supercell of 576 atoms with the same length along the line. Forces are under 0.02 eV/Å, at the k-point (¼, ¼, ¼). Charged cells have Kumagai and Oba's correction, with r²SCAN's static permittivity (a mean of 17.7), and the two cells are aligned by the potential at the atoms farthest from the cores. A charge counts only where our own test finds its carriers bound to the defect, and not spread through the cell or along a core. A carrier that only a hybrid's own relaxation would trap is missed.", "search": "At the core the learned potential PET-MAD made 60 relaxations, from unlike sites and from random leaps. At each charge of the main search another learned potential relaxed 40 starts. DFT relaxed 12 structures: the lowest of those and some sites picked for their strain or bonding, and at other charges its own lowest and some with a bond opened. The perfect crystal was searched likewise, with 3 in DFT.", "known_errors": "This kind of calculation missed its small check against measurements. In Si, r²SCAN binds neutral O 44% and neutral B 90% more strongly than measured, and neutral Au 53% more weakly, though measurements average over sites. A weaker check of sites, mostly against images of nitride alloys, passed with 9 of 10: in eight cases in GaN, AlN and diamond (four from one experiment) r²SCAN puts the solute on the observed side of the core, as its size alone would, and in GaN it picks the dislocation that gathers more Al, but not the one that gathers more Mg. Binding energies in other hosts, and the charge levels, are unchecked. In 15 repeats, a cell with 1.8 times the atoms changed r²SCAN's binding by 0.025 eV (3%) on average, and by up to 0.08 eV (20%) for a charged dopant in GaAs. In 5, a longer line changed it by 0.016 eV (1%) on average. In 29 random cases, two searches from different seeds, one twice as wide and neither with exchanges of atoms, gave main values within 0.05 eV in 25. For a vacancy and an interstitial in SiC they differed by 0.6 and 0.7 eV (19 and 66%). In 6 cases the energy at some charge differed by over 0.1 eV, so the other charges and the levels are less sure. On 67 bindings in 14 semiconductors, r²SCAN in VASP differed by 0.024 eV (2%) on average, and at most by 0.18 eV (43%), for Cu in InP. That leaves out five in which VASP ended in another spin state, and those in which it gave no value. In 58 tests of r²SCAN, PBEsol and RPBE on small cells, these settings gave forces within 0.5% of those at 600 eV with the default cores.", "doubts": ["Some of these results are doubtful; see the notes after them."], "charge": {"at_the_core": 1, "in_the_perfect_crystal": 1}, "binding_energy_eV": {"r²SCAN": 0.79, "HSE06": 0.7, "dielectric-dependent r²SCAN hybrid": 0.77}, "agreement": "All find attraction. They span 0.09 eV, or 12% of their mean size.", "by_charge": {"+1": {"r²SCAN at the core": "4 Ge at 2.77–2.93 Å, 0.0 μB", "r²SCAN in the perfect crystal": "4 Ge at 2.70 Å, 0.0 μB", "binding_eV": {"r²SCAN": 0.79, "HSE06": 0.7}}, "0": {"r²SCAN at the core": "4 Ge at 2.78–2.94 Å, 1.0 μB", "r²SCAN in the perfect crystal": "leaves electrons in a band"}, "−1": {"r²SCAN at the core": "4 Ge at 2.78–2.94 Å, 0.0 μB, but not stable while the clean core is neutral, so the core itself may hold these carriers", "r²SCAN in the perfect crystal": "leaves electrons in a band"}, "−3": {"r²SCAN at the core": "leaves electrons in a band", "r²SCAN in the perfect crystal": "not calculated"}}, "charge_levels": {"about": "Transitions between the charges that count, in eV above the perfect crystal's valence edge, so with no shallow, hydrogen-like ones. HSE06 has only the charges that r²SCAN makes stable in or near its gap, at the core or in the crystal. The core's are given only within the window in which the clean core stays neutral, as judged by the clean array's bands and by opening a bond to trap two carriers.", "HSE06": {"crystal's_gap": 0.77, "in_the_perfect_crystal": "none found", "window": [0.05, 0.14], "at_the_core": "none found", "binding_eV_with_the_Fermi_level_at_the_window's_ends": [0.7, 0.7]}}, "by_place": {"about": "r²SCAN's binding at each unlike place that it relaxed, with the charge +1 there and in the perfect crystal. ", "columns": ["x from the core's middle (Å)", "y", "the clean site's volume (% over the crystal's)", "nearest atoms", "binding (eV)"], "rows": [[0.0, -2.8, 22.3, "4 Ge at 2.77–2.93 Å", 0.79], [-2.3, -1.7, 11.6, "4 Ge at 2.73–2.93 Å", 0.48], [0.0, -4.4, 10.2, "4 Ge at 2.77–2.80 Å", 0.46], [10.1, -7.6, 0.1, "4 Ge at 2.67–2.72 Å", 0.01, "between the dislocations"], [0.0, 4.6, -10.7, "4 Ge at 2.62–2.63 Å", -0.38]]}, "structures_in_r²SCAN": {"about": "Of the main states. Atoms are given in Å from the guest, with z along the line, and at the core y normal to {001}. The crystal's nearest neighbours are 2.46 Å apart. A Löwdin charge depends on its basis, and suits only a comparison of the two places.", "clean_core": {"period_ang": 4.02, "in_8.03_ang_of_line": {"rings_of_3_4_5_or_7_atoms": {"5": 4, "7": 4}, "atoms_without_their_four_usual_neighbours": {}}, "shortest_and_longest_bonds_ang": {"Ge–Ge": [2.37, 2.69]}, "least_and_greatest_bond_angle_deg": [97, 129]}, "at_the_core": {"ang_from_the_core's_middle": 2.8, "side": "away from the extra half-plane (stretched)", "clean_site's_Voronoi_volume_percent_over_the_crystal's": 22.3, "clean_site's_neighbours": {"Ge": 4}, "electron's_potential_energy_at_the_clean_site_over_the_far_atoms'_eV": -0.31, "nearest_atoms": "4 Ge at 2.77–2.93 Å", "ang_off_its_site": 0.12, "host_atoms_that_moved_over_0.3_bonds": 0, "Lowdin_charge_e": 0.28, "moment_added_to_the_cell_muB": 0.0, "charge_correction_eV": 0.04, "atoms": ["Bi 0.00 0.00 0.00", "Ge 0.00 -1.76 2.14", "Ge 0.00 -1.76 -2.14", "Ge 2.64 1.27 0.00", "Ge -2.64 1.27 0.00", "Ge 0.00 -0.12 4.05", "Ge 0.00 -0.12 -4.05", "Ge -2.08 -3.23 -2.02", "Ge 2.08 -3.23 2.02", "Ge -2.08 -3.23 2.02", "Ge 2.08 -3.23 -2.02", "Ge -2.85 2.61 -2.05", "Ge 2.85 2.61 2.05", "Ge -2.85 2.61 2.06", "Ge 2.85 2.61 -2.06"]}, "in_the_perfect_crystal": {"nearest_atoms": "4 Ge at 2.70 Å", "ang_off_its_site": 0.0, "host_atoms_that_moved_over_0.3_bonds": 0, "Lowdin_charge_e": 0.35, "moment_added_to_the_cell_muB": 0.0, "charge_correction_eV": 0.05, "atoms": ["Bi 0.00 0.00 0.00", "Ge 1.28 -0.90 2.20", "Ge 1.28 -0.90 -2.20", "Ge 0.00 2.70 0.00", "Ge -2.54 -0.90 0.00", "Ge -0.01 0.01 -4.07", "Ge -0.01 0.01 4.07", "Ge -3.53 0.01 -2.05", "Ge -2.34 -3.34 0.00", "Ge -3.53 0.01 2.05", "Ge -1.18 3.32 -2.05", "Ge 1.18 -3.34 -2.03", "Ge -1.18 3.32 2.05", "Ge 1.18 -3.34 2.03", "Ge 3.54 0.01 -2.03", "Ge 2.37 3.32 0.00", "Ge 3.54 0.01 2.03"]}}, "notes_on_the_results": {"doubts": ["In r²SCAN the clean cell would itself take up charge at that Fermi level, so the neutral line isn't the true reference there.", "Our DFT code warned of gap_may_close in HSE06 and the dielectric-dependent r²SCAN hybrid.", "So whatever happens over about 5 Å from a core may owe more to the cell than to a lone dislocation."]}, "run_times": ["r²SCAN relaxation of the host alone in the dipole's cell, with a search for lower electronic states, in our DFT code (560 atoms): 370 s on 32 vCPUs (AMD EPYC).", "a search of a defect's sites and shapes, with the learned potential PET-MAD, 2 runs (560 to 576 atoms): 124 to 226 s each on 16 vCPUs (AMD EPYC).", "r²SCAN relaxation of the defect in the dipole's cell, with a search for lower electronic states, in our DFT code, 12 runs (560 atoms): 28 to 100 s each on one H100.", "relaxations with a learned potential, and not DFT, 7 runs (560 to 576 atoms): 4 to 14 s each on one shared H100.", "HSE06 single point of the defect in the dipole's cell, with a search for lower electronic states, in our DFT code, 3 runs (560 atoms): 49 to 91 s each on one H100.", "HSE06 single point of the host alone in the dipole's cell, with a search for lower electronic states, in our DFT code (560 atoms): 45 s on one H200.", "r²SCAN relaxation of carriers that the clean core traps, in the dipole's cell, with a search for lower electronic states, in our DFT code, 2 runs (560 atoms): 383 to 656 s each on 32 vCPUs (AMD EPYC).", "dielectric-dependent r²SCAN hybrid single point of the defect in the dipole's cell, with a search for lower electronic states, in our DFT code (560 atoms): 64 s on one H100.", "dielectric-dependent r²SCAN hybrid single point of the host alone in the dipole's cell, with a search for lower electronic states, in our DFT code (560 atoms): 55 s on one H200.", "r²SCAN relaxation of the host alone in the perfect supercell, with a search for lower electronic states, in our DFT code (576 atoms): 359 s on 32 vCPUs (AMD EPYC).", "r²SCAN relaxation of the defect in the perfect supercell, with a search for lower electronic states, in our DFT code, 3 runs (576 atoms): 479 to 975 s each on 32 vCPUs (AMD EPYC).", "HSE06 single point of the defect in the perfect supercell, with a search for lower electronic states, in our DFT code (576 atoms): 48 s on one H200.", "HSE06 single point of the host alone in the perfect supercell, with a search for lower electronic states, in our DFT code (576 atoms): 46 s on one H200.", "dielectric-dependent r²SCAN hybrid single point of the defect in the perfect supercell, with a search for lower electronic states, in our DFT code (576 atoms): 64 s on one H200.", "dielectric-dependent r²SCAN hybrid single point of the host alone in the perfect supercell, with a search for lower electronic states, in our DFT code (576 atoms): 62 s on one H200."]}